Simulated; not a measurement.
{"material": "amorphous Ca₇₀Mg₃₀", "nominal_atomic_percent": {"Ca": 70.0, "Mg": 30.0}, "how_its_cells_were_made": "The learned potential PET-MAD-S 1.6 cooled 6 melts of about 100 atoms (starting temperature 1300 to 1400 K) at 14 to 16 K/ps, with its pressure corrected to DFT's, to 45% of their starting temperature, and then to 300 K in a few ps. VASP, in r²SCAN at one k-point, without spin, then relaxed each glass's atoms and volume at 0 K. So fast a quench leaves more disorder than a real glass has, and the composition may really crystallise or unmix.", "cells": 6, "density": {"method": "The volume that VASP's r²SCAN gave after the learned potential's quench.", "known_error": "Against 31 measured amorphous metals it was 3% high on average, and its root-mean-square error in a change was 9%.", "g_per_cm3": 1.59}, "resistivity": {"method": "Calculated by the Kubo–Greenwood formula, in r²SCAN without spin, by our plane-wave PAW DFT code, at 500 eV on a shifted 3×3×3 mesh. The formula's delta function is broadened to a half-width of 0.1 eV at 1/e of its height. The cells' conductivities are averaged over the axes and then over the cells. The structure is VASP's relaxed one, with no thermal motion, so the temperature enters only by the Fermi function. Spin–orbit coupling, localisation beyond the cell, and a real sample's impurities, voids and surfaces are left out.", "known_error": "It narrowly missed our bar on 93 measured amorphous metals with under 40% of Mn, Fe and Co. It was about 10% low on average, and the root-mean-square error of the logarithm was 26% (32% among films), against 53% for one constant. By a split made afterwards, the 71 that are based on transition metals give 21% against 28%, with 83% of clearly different pairs in the right order, where our bar is 85%. All ten that measure over 300 µΩ cm came out at 0.4 to 0.7 of that. Only one of the 93 held nitrogen, and none was a boride or phosphide of an early transition metal.", "numerical_tests": "In tests on other cells, a 4×4×4 mesh moved seven resistivities by −2 to +7%. In PBEsol, 200 atoms moved three glasses' by about 1%, and raised a better conductor's by 19%. Our own sum on VASP's matrix elements agreed within 3% in three cells, in r²SCAN and PBEsol.", "cautions": ["Some of these results are doubtful; see the notes after them."], "at_300_k_microohm_cm": 61.7, "its_standard_error_over_the_cells": 1.0, "by_cell_microohm_cm": {"1": 61.7, "2": 58.9, "3": 64.7, "4": 60.3, "5": 64.7, "6": 60.4}, "at_other_broadenings_microohm_cm": {"0.05 eV": 58.8, "0.2 eV": 75.3, "0.4 eV": 123.0}, "notes_on_the_results": {"cautions": ["In cells 1, 2, 3, 5 and 6, the program found no broadening at which the conductivity is level at 300 K.", "Halving or doubling the broadening changes it by over a fifth, so it isn't converged.", "Among the 16 checked alloys that were calculated at under 100 µΩ cm, one constant did nearly as well as this method (27% against 24%), and so good a conductor can need a larger cell."]}}, "thermal_conductivity": {"method": "The electrons' part is from the same Kubo–Greenwood sums, in r²SCAN without spin, by our plane-wave PAW DFT code. The vibrations' part is by the harmonic theory of Allen and Feldman, in r²SCAN without spin, by our plane-wave PAW DFT code. That relaxed the atoms of cells 1 and 2 again, and found the force constants by perturbation theory, at 500 eV and Γ with the levels smeared by 0.2 eV. They were interpolated to 4×4×4 wavevectors, and the theory's delta function was given a standard deviation of 0.41 to 0.42 meV. The structure is frozen at every temperature. Anharmonicity and the long free paths of sound waves are left out.", "known_error": "It failed our check on 17 totals from laboratories, with a root-mean-square error of the logarithm of 44%, against 42% for a guess from one resistivity for all. Without one paper's three Fe–Sn films, whose values are indirect, those are 27 and 39%. By a split made afterwards, the seven non-magnetic ones, all bulk glasses of Zr or Pd, give 9 and 15%, but are too few to judge by. The electrons' part has the resistivity's error. In five non-magnetic glasses the vibrations' part was 0.4 to 0.8 of what the measured total leaves after the Wiedemann–Franz law. Only room temperature was compared.", "total_at_300_k_w_per_m_k": 12.4, "electrons_part_at_300_k_w_per_m_k": 11.9, "their_lorenz_number_v2_per_k2": 2.45e-08, "vibrations_part_at_300_k_w_per_m_k": 0.43, "total_by_temperature_w_per_m_k": {"100 K": 4.33, "150 K": 6.37, "200 K": 8.39, "250 K": 10.4, "300 K": 12.4, "400 K": 16.2, "500 K": 19.8, "600 K": 23.3}}, "thermopower": {"method": "The same Kubo–Greenwood sums, in r²SCAN without spin, by our plane-wave PAW DFT code.", "known_error": "It isn't converged in the mesh or the broadening, and halving or doubling that flipped its sign in about a third of 270 alloys. In three papers' nine glasses, eight of them based on Ca or Ga, its sign was right, and its root-mean-square error was 4 µV/K, against 6 for guessing zero. It didn't follow their changes with composition.", "at_300_k_microvolt_per_k": 5.7, "its_standard_error_over_the_cells": 1.0, "at_other_broadenings_microvolt_per_k": {"0.05 eV": 6.2, "0.2 eV": 2.8}}, "density_of_states": {"method": "Our sums over the same levels, in r²SCAN without spin, by our plane-wave PAW DFT code, each broadened by exp(−x²/s²) with s = 0.15 eV, and counting both spins.", "known_error": "It wasn't checked against measurements. A measured Sommerfeld coefficient is larger than the bare one, by the electrons' coupling to vibrations and spins.", "at_the_fermi_level_per_ev_and_atom": 0.96, "bare_sommerfeld_coefficient_mj_per_k2_and_mole_of_atoms": 2.3, "by_depth_below_the_fermi_level_per_ev_and_atom": {"0.5 eV": 0.73, "1 eV": 0.58, "1.5 eV": 0.5, "2 eV": 0.41, "2.5 eV": 0.35, "3 eV": 0.3, "3.5 eV": 0.23, "4 eV": 0.2, "4.5 eV": 0.14, "5 eV": 0.11, "5.5 eV": 0.02, "6 eV": 0.0, "6.5 eV": 0.0, "7 eV": 0.0, "7.5 eV": 0.0, "8 eV": 0.0}}, "thermodynamics": {"method": "Our harmonic sums over the modes of cells 1 and 2, in r²SCAN without spin, by our plane-wave PAW DFT code, at constant volume and with no part for electrons or spins.", "known_error": "They weren't checked against measurements. They leave out anharmonicity, expansion, the glass transition and the configurational entropy.", "heat_capacity_j_per_g_k": {"100 K": 0.532, "150 K": 0.617, "200 K": 0.653, "250 K": 0.671, "300 K": 0.682, "400 K": 0.692, "500 K": 0.697, "600 K": 0.699}, "vibrational_entropy_at_300_k_j_per_k_and_mole_of_atoms": 40.8, "zero_point_energy_mev_per_atom": 23.4}, "run_times": ["r²SCAN ground state and Kubo–Greenwood sums in our DFT code, 6 runs (100 atoms): 530 to 593 s each on 16 vCPUs (AMD EPYC).", "r²SCAN relaxation, perturbation theory and Allen–Feldman sums in our DFT code, 2 runs (100 atoms): 4,258 to 4,984 s each on 16 vCPUs (AMD EPYC)."]}